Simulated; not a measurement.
{"series": "Core levels after adsorption of the compounds MCl4 on bare W(110)", "what_changes": "the central atom M", "about": "These values are gathered from the members' own records, and the series may have further members that aren't given here. A pair of members is compared in the methods that have both. The methods disagree on it if two put it in opposite orders, each by more than any stated margin, and it's otherwise too close to tell if one is within that margin. Signs are counted likewise. A percentage is null where the mean size is within the margin. Agreement between methods doesn't show that they're right.", "quantities": [{"quantity": "shift of the named atom's line from the free molecule's, in eV", "methods_and_checks": ["Plane-wave PAW DFT in VASP 6.6.1, as the difference of total energies with and without a core hole, corrected on a surface for the hole's periodic images. Each functional takes the same structure, which r²SCAN+rVV10 in our DFT code relaxed, mostly from a learned potential's proposal. Each element's binding energies are tied to one measured line, so the functionals' agreement on their size shows little, and it's their changes between members that test them. The runs have a frozen core, and on our test molecules r²SCAN's 2p shifts of Al, Si, P and S were on average 6 to 7% larger than all-electron PySCF's, by up to 0.6 eV, and some metals' were off by as large a share or more. A small shift whose initial- and final-state parts nearly cancel can be off by a larger one. A member with unlike atoms of an element gives the sort that its note names. Unless the quantity names an element, that atom can be of another element from one member to the next, as the one that binds comes first. Outside metals each face has its own zero, its vacuum level, so a change of binding energy between faces includes that of their potentials, and spectra wouldn't show it as it stands. Members can differ in their site and coverage, and their own records have the known errors."], "members": [{"member": "SiCl4", "note": "2p3/2 of Si in SiCl4, bonded to 4 Cl; counted from free SiCl4's Si bonded to 4 Cl; its sort is unchecked against measurements", "r²SCAN": -2.0, "RPBE": -2.24, "PBEsol": -2.09}, {"member": "TiCl4", "note": "2p3/2 of Ti in TiCl4, bonded to 4 Cl, and to 4 W of the surface; counted from free TiCl4's Ti bonded to 4 Cl; its own record has a doubt; its sort is unchecked against measurements. The runs have no spin, and for such a Ti cases with and without spin compare poorly.", "RPBE": -5.51, "PBEsol": -5.24}, {"member": "ZrCl4", "note": "3d5/2 of Zr in ZrCl4, bonded to 4 Cl, and to 4 W of the surface; counted from free ZrCl4's Zr bonded to 4 Cl; its own record has a doubt; its sort is unchecked against measurements", "r²SCAN": -4.77, "RPBE": -4.71, "PBEsol": -4.46}, {"member": "HfCl4", "note": "4f7/2 of Hf in HfCl4, bonded to 4 Cl, and to 4 W of the surface; counted from free HfCl4's Hf bonded to 4 Cl; its sort is unchecked against measurements", "r²SCAN": -4.18, "RPBE": -4.13, "PBEsol": -3.94}]}, {"quantity": "Cl 2p3/2 binding energy from the Fermi level, in eV", "methods_and_checks": ["Plane-wave PAW DFT in VASP 6.6.1, as the difference of total energies with and without a core hole, corrected on a surface for the hole's periodic images. Each functional takes the same structure, which r²SCAN+rVV10 in our DFT code relaxed, mostly from a learned potential's proposal. Each element's binding energies are tied to one measured line, so the functionals' agreement on their size shows little, and it's their changes between members that test them. The runs have a frozen core, and on our test molecules r²SCAN's 2p shifts of Al, Si, P and S were on average 6 to 7% larger than all-electron PySCF's, by up to 0.6 eV, and some metals' were off by as large a share or more. A small shift whose initial- and final-state parts nearly cancel can be off by a larger one. A member with unlike atoms of an element gives the sort that its note names. Unless the quantity names an element, that atom can be of another element from one member to the next, as the one that binds comes first. Outside metals each face has its own zero, its vacuum level, so a change of binding energy between faces includes that of their potentials, and spectra wouldn't show it as it stands. Members can differ in their site and coverage, and their own records have the known errors."], "members": [{"member": "SiCl4", "note": "2p3/2 of Cl in SiCl4, bonded to Si, and to W of the surface; its sort is unchecked against measurements", "r²SCAN": 200.76, "RPBE": 200.63, "PBEsol": 200.61}, {"member": "TiCl4", "note": "2p3/2 of Cl in TiCl4, bonded to Ti, and to W of the surface; its sort is unchecked against measurements", "r²SCAN": 198.77, "RPBE": 198.82, "PBEsol": 198.86}, {"member": "ZrCl4", "note": "2p3/2 of Cl in ZrCl4, bonded to Zr, and to 3 W of the surface; its own record has a doubt; its sort is unchecked against measurements", "r²SCAN": 199.67, "RPBE": 199.68, "PBEsol": 199.72}, {"member": "HfCl4", "note": "2p3/2 of Cl in HfCl4, bonded to Hf, and to W of the surface; its sort is unchecked against measurements", "r²SCAN": 198.69, "RPBE": 198.75, "PBEsol": 198.78}], "agreement": {"margin": 0.1, "all methods": {"on_each_member's_sign": {"agree": 4, "disagree": 0}, "on_each_pair's_order": {"agree": 5, "disagree": 0, "too_close_to_tell": 1}}, "RPBE against r²SCAN": {"on_each_member's_sign": {"agree": 4, "disagree": 0}, "on_each_pair's_order": {"agree": 5, "disagree": 0, "too_close_to_tell": 1}, "mean_difference": -0.0025, "mean_absolute_difference_as_percent_of_the_mean_size": 0.0, "mean_absolute_difference_in_changes_between_members_as_percent_of_their_mean_size": 8.6}, "PBEsol against r²SCAN": {"on_each_member's_sign": {"agree": 4, "disagree": 0}, "on_each_pair's_order": {"agree": 5, "disagree": 0, "too_close_to_tell": 1}, "mean_difference": 0.02, "mean_absolute_difference_as_percent_of_the_mean_size": 0.0, "mean_absolute_difference_in_changes_between_members_as_percent_of_their_mean_size": 10.7}}}, {"quantity": "shift from the substrate's own line, of a surface atom that the species has changed, in eV", "methods_and_checks": ["Plane-wave PAW DFT in VASP 6.6.1, as the difference of total energies with and without a core hole, corrected on a surface for the hole's periodic images. Each functional takes the same structure, which r²SCAN+rVV10 in our DFT code relaxed, mostly from a learned potential's proposal. Each element's binding energies are tied to one measured line, so the functionals' agreement on their size shows little, and it's their changes between members that test them. The runs have a frozen core, and on our test molecules r²SCAN's 2p shifts of Al, Si, P and S were on average 6 to 7% larger than all-electron PySCF's, by up to 0.6 eV, and some metals' were off by as large a share or more. A small shift whose initial- and final-state parts nearly cancel can be off by a larger one. A member with unlike atoms of an element gives the sort that its note names. Unless the quantity names an element, that atom can be of another element from one member to the next, as the one that binds comes first. Outside metals each face has its own zero, its vacuum level, so a change of binding energy between faces includes that of their potentials, and spectra wouldn't show it as it stands. Members can differ in their site and coverage, and their own records have the known errors."], "members": [{"member": "SiCl4", "note": "4f7/2 of surface W bonded to 10 W, and to Cl of the species; its sort is unchecked against measurements", "r²SCAN": -0.19, "RPBE": -0.17, "PBEsol": -0.16}, {"member": "TiCl4", "note": "4f7/2 of surface W bonded to 10 W, and to Cl and Ti of the species; its sort is unchecked against measurements", "r²SCAN": -0.19, "RPBE": -0.17, "PBEsol": -0.16}, {"member": "ZrCl4", "note": "4f7/2 of surface W bonded to 10 W, and to Cl and Zr of the species; its own record has a doubt; its sort is unchecked against measurements", "r²SCAN": -0.15, "RPBE": -0.13, "PBEsol": -0.12}, {"member": "HfCl4", "note": "4f7/2 of surface W bonded to 10 W, and to Cl and Hf of the species; its sort is unchecked against measurements", "r²SCAN": -0.07, "RPBE": -0.07, "PBEsol": -0.06}], "agreement": {"margin": 0.1, "all methods": {"on_each_member's_sign": {"agree": 3, "disagree": 0, "too_close_to_tell": 1}, "on_each_pair's_order": {"agree": 0, "disagree": 0, "too_close_to_tell": 6}}, "RPBE against r²SCAN": {"on_each_member's_sign": {"agree": 3, "disagree": 0, "too_close_to_tell": 1}, "on_each_pair's_order": {"agree": 0, "disagree": 0, "too_close_to_tell": 6}, "mean_difference": 0.015, "mean_absolute_difference_as_percent_of_the_mean_size": 10.0, "mean_absolute_difference_in_changes_between_members_as_percent_of_their_mean_size": null}, "PBEsol against r²SCAN": {"on_each_member's_sign": {"agree": 3, "disagree": 0, "too_close_to_tell": 1}, "on_each_pair's_order": {"agree": 0, "disagree": 0, "too_close_to_tell": 6}, "mean_difference": 0.025, "mean_absolute_difference_as_percent_of_the_mean_size": 16.7, "mean_absolute_difference_in_changes_between_members_as_percent_of_their_mean_size": null}}}]}